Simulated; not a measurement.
{"formula": "V2Ni3Pt4", "space_group": "C2/m", "property": "relaxed structure and formation energy", "method": {"name": "r²SCAN", "program": "dft", "known_error": "On alloys and other crystals with few anions or none in our tests, it missed measured formation enthalpies by 0.05 eV per atom and volumes by 1.5% on average. Its competing phases and elements may have used any of our builds. Put on one zero, their energies agreed within 0.13 meV per atom in nine of ten, but about one magnetic run in fifty ended in another state."}, "notes": ["A learned potential took the relaxation's first steps, and DFT finished it. No distortion of lower symmetry was looked for, except any that an order of spins or orbitals brings, so the crystal may be unstable against one.", "The values with spin–orbit coupling rest on a further run, with no atom moved. All the others leave it out.", "The hull is built from a list of measured and predicted phases of these elements, in the same method. Most of those were relaxed by a learned potential and then loosely by DFT, which in a few left the potential's cell as it was.", "In our tests the cohesive energies of 22 transition metals missed by 0.4 eV per atom on average, and a compound carries its elements' errors in proportion.", "The states at the Fermi level are averaged over about 0.1 eV.", "A label such as Ni1 counts that element's sites, in the structure's order.", "The formation energy is relative to bcc V, ferromagnetic fcc Ni and fcc Pt.", "Our list of phases has no other structure of this formula, so none was compared."], "structure": {"cell": {"a": 8.365, "b": 3.761, "c": 7.862, "beta": 107.6}, "sites": [["V", "4i", 0.3273, 0, 0.7667], ["Ni", "2a", 0, 0, 0], ["Ni", "4i", 0.3314, 0, 0.45], ["Pt", "4i", 0.0104, 0, 0.3335], ["Pt", "4i", 0.3347, 0, 0.1115]], "relaxed_in": "r²SCAN", "before_relaxation": {"source": "a calculated one from the Alexandria database", "space_group": "C2/m", "cell": {"a": 8.444, "b": 3.798, "c": 7.942, "beta": 107.69}, "sites": [["V", "4i", 0.3275, 0, 0.7675], ["Ni", "2a", 0, 0, 0], ["Ni", "4i", 0.3315, 0, 0.4495], ["Pt", "4i", 0.0103, 0, 0.3335], ["Pt", "4i", 0.335, 0, 0.1112]]}}, "values": {"formation_energy_eV_per_atom": -0.411, "energy_above_hull_meV_per_atom": 32, "cohesive_energy_eV_per_atom": 5.53, "band_gap_eV": 0.0, "states_at_fermi_level_per_eV_per_atom": 0.84, "unenhanced_sommerfeld_coefficient_mJ_per_K2_per_mol_of_atoms": 1.98, "density_g_per_cm3": 14.91, "volume_Å3_per_atom": 13.1, "magnetic_order": "none", "formation_energy_with_spin_orbit_eV_per_atom": -0.408, "band_gap_with_spin_orbit_eV": 0.0, "states_at_fermi_level_with_spin_orbit_per_eV_per_atom": 0.84, "dimensions_of_bonding": 3, "is_polar": false, "nearest_neighbours_Å": {"V–Ni": 2.5, "Ni–Pt": 2.56}, "neighbours": {"V": "5 Ni (1 at 2.50, 2 at 2.61 and 2 at 2.72 Å) and 7 Pt at 2.58 to 2.70 Å [cuboctahedron]", "Ni1": "8 Pt (2 at 2.60, 4 at 2.64 and 2 at 2.67 Å) and 4 V at 2.72 Å [cuboctahedron]", "Ni2": "3 V (1 at 2.50 and 2 at 2.61 Å), 6 Pt at 2.56 to 2.73 Å and 3 Ni (2 at 2.58 and 1 at 2.69 Å) [cuboctahedron]", "Pt1": "6 Ni at 2.56 to 2.73 Å, 3 V (2 at 2.58 and 1 at 2.69 Å) and 3 Pt at 2.68 Å [cuboctahedron]", "Pt2": "4 Ni (2 at 2.64 and 2 at 2.67 Å), 4 V (2 at 2.66, 1 at 2.69 and 1 at 2.70 Å) and 4 Pt (2 at 2.67 and 2 at 2.68 Å) [cuboctahedron]"}, "shortest_distances_of_other_pairs_Å": {"V–V": 3.76}, "lowest_mixture_of_other_formulas": [{"formula": "VNiPt2", "space_group": "Pmmn", "share_of_atoms": 0.889, "formation_energy_eV_per_atom": -0.498, "structure_is_from": "Alexandria"}, {"formula": "Ni", "share_of_atoms": 0.111}], "energy_above_that_mixture_meV_per_atom": 32}, "notes_on_the_results": {"notes": ["No lower state came from starting with parallel or opposed spins. The first, coarse run had moments, which died in the relaxation."]}, "run_times": {"relaxation_and_ground_state": ["The learned potential PET-OMat, first guess at the structure, which DFT may not use (9 atoms): 15 s on 4 vCPUs (Intel Xeon).", "r²SCAN single point, 2 runs (9 atoms): 19 s (384 k-points, light settings) and 23 s (72 k-points, spin-polarised) on 4 vCPUs (AMD EPYC).", "r²SCAN single point, 18 runs: from 10 s (9 atoms, 384 k-points, spin-polarised, light settings) to 43 s (18 atoms, 192 k-points, spin-polarised, light settings) on 16 vCPUs (AMD EPYC), summing to 5.8 min.", "r²SCAN relaxation, 2 runs (9 atoms, 320 k-points, spin-polarised): 33 s (5 steps) and 43 s (7 steps) on 16 vCPUs (AMD EPYC).", "r²SCAN single point with band energies (9 atoms, 384 k-points, bands at 546 k-points): 17 s on 16 vCPUs (AMD EPYC).", "r²SCAN single point with density of states (9 atoms, 192 k-points, 1,536-point k-mesh for the density of states): 7 s on 16 vCPUs (AMD EPYC).", "r²SCAN+SOC single point with density of states (9 atoms, 192 k-points, 1,536-point k-mesh for the density of states): 44 s on 16 vCPUs (AMD EPYC).", "Together these used 2.3 vCPU-hours."]}}